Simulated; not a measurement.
{"formula": "Y3ScO6", "space_group": "Ia-3", "property": "point defect", "of": {"defect": "interstitial Y"}, "method": {"name": "r²SCAN supercell at one k-point, searched from several starting structures in PBEsol, corrected for its size, and set against HSE06's band edges", "program": "VASP 6.6.1, with our DFT code for the band edges and the permittivity, and pydefect 0.10.1 for the correction", "known_error": "This sort of defect wasn't checked systematically, but donors' levels deeper than 0.1 eV were 0.4 eV from measured ones on average, and anion vacancies' 0.6 eV; formation energies were 0.5 eV off for Schottky and Frenkel pairs, nearly all in halides, and a like calculation of neutral oxygen vacancies was 0.8 eV off."}, "notes": ["Charges from +3 to +1 were calculated, in a supercell of 80 atoms whose images lie 10.4 Å apart. There, at one mean-value k-point, away from Γ, VASP relaxed eight defect structures with PBEsol, and then, with r²SCAN, the best at each charge that the defect held. A relaxation stops, often at its first step in the second functional, once it is predicted to gain under 4 meV more in the first or 8 meV in the second, and that gain is counted. One that runs out of steps may have up to 50 meV left. The size correction (after Kumagai and Oba) uses a static permittivity of 14.5.", "The remaining notes are on the crystal's structure and ground state.", "The gap in r²SCAN is typically 20 to 30% too narrow, by our tests."], "caution": "Some of these results are doubtful; see the notes after them.", "structure": {"cell": {"a": 10.421}, "sites": [["Y", "24d", 0.2856, 0, 0.25], ["Sc", "8a", 0, 0, 0], ["O", "48e", 0.0921, 0.1357, 0.6277]], "relaxed_in": "r²SCAN", "starting_structure": "an ordered model of a disordered alloy, made by putting other elements into a structure from the Materials Project or the Crystallography Open Database and relaxing it with the learned potential PET-OMat"}, "values": {"host_band_gap_eV": 5.37, "stable_charges": [3, 2, 1, 0], "further_charges_may_be_stable": true, "transition_levels": [{"charges": "+3/+2", "above_valence_band_eV": 3.43, "below_conduction_band_eV": 1.94}, {"charges": "+2/+1", "above_valence_band_eV": 4.3, "below_conduction_band_eV": 1.06}, {"charges": "+1/0", "above_valence_band_eV": null, "below_conduction_band_eV": null}], "formation_energy_with_fermi_level_at_valence_band_top_eV": {"+3": -8.54, "+2": -5.12, "+1": -0.81, "0": null}, "formation_energy_with_fermi_level_in_mid_gap_eV": -0.49, "growth_for_these_energies": {"favours_the_defect": "most", "chemical_potentials_from_elements_at_0_K_eV": {"Y": -0.04}, "in_equilibrium_with": ["the phases into which the crystal would decompose, in its place", "elemental Sc", "solid Sc₂O₃ from the Materials Project", "solid Y₂O₃ from the Materials Project"]}, "opposite_growth": {"chemical_potentials_from_elements_at_0_K_eV": {"Y": -8.03}, "in_equilibrium_with": ["the phases into which the crystal would decompose, in its place", "O₂ gas at 1000 K and 1 bar", "solid Y₂O₃ from the Materials Project"], "adds_to_formation_energy_eV": 7.99}, "unpaired_electrons": {"+3": 0, "+2": 1, "+1": 0}, "capture_of_a_carrier": {"charge_before": 2, "captures": "hole", "zero_phonon_line_eV": 3.43, "relaxation_energy_eV": 1.08, "mean_phonon_energy_meV": 49, "huang_rhys_factor": 22.3, "classical_barrier_to_nonradiative_capture_eV": 1.28, "emission_peak_if_radiative_eV": 2.35, "emission_width_at_300_K_eV": 0.63}}, "ground_state": {"method": "r²SCAN", "program": "our DFT code", "energy_above_hull_meV_per_atom": 29, "magnetic_order": "none"}, "notes_on_the_results": {"notes": ["Aligned by the mean electrostatic potential, HSE06's valence-band top lies 0.73 eV below r²SCAN's, and its conduction-band bottom 0.30 eV above r²SCAN's, whose gap is 4.34 eV with the supercell's settings. Unless it is said below, a deep level stays put while those edges move, so its depth changes by that edge's shift.", "The level (+1/0) isn't settled: at a charge of 0, its electron might trap itself in so polar a crystal, and no distortion that would trap it was calculated. It isn't known whether the defect can turn negative.", "At a charge of +3, it has 6 O at 2.20 to 2.31 Å. At a charge of +2, with one unpaired electron and 60% of the atoms' spin on one Sc, it has 6 O at 2.20 to 2.42 Å, and one Sc atom has moved 0.9 Å away from it. At a charge of +1, it has 6 O at 2.22 to 2.48 Å, and one Sc atom has moved 1.0 Å away from it.", "These energies put the crystal 24 meV per atom above its competing phases of other formulas, which is within the functional's error, so it is taken as level with them, which narrows the chemical potentials' range or fixes them. From its element at 0 K, whatever else that would form, it costs 0.04 eV less.", "At a charge of +2 the defect can capture a hole from the valence-band top, which frees 3.43 eV. The atoms then move, by 3.9 amu^½ Å in mass-weighted distance, and give 1.08 eV to phonons, so the emission peaks at 2.35 eV. Of that relaxation, 0.22 eV is the correction for the cell's size, mostly for the ions' polarisation beyond it. The motion and its forces are only those within the cell. By the forces that set off that motion, the phonons' mean energy is 49 meV, and so the Huang–Rhys factor is 22. That makes the band 0.54 eV wide at half its height in the cold, and 0.63 eV at 300 K. The two states' parabolas cross 1.3 eV up, which is the classical barrier to capture without light. Any error in HSE06's gap passes into these energies. Stiff modes rule the phonons' mean energy, so the Huang–Rhys factor is a lower bound. The hole is taken from its band's edge, though by this method it first traps itself in this crystal, by 0.50 eV, which would lower the zero-phonon line by as much. In our tests in GaN, this method's emission peaks were 0.15 to 0.9 eV too low.", "These further numbers aren't settled. With a calculated band mass of 0.69 free-electron masses, a hydrogen-like model would bind the electron at a charge of 0 by roughly 0.045 eV.", "These numbers aren't settled, and are only for information. With the Fermi level at the valence-band top, the formation energy came out at 4.51 eV or less at a charge of 0. A bound isn't a run's energy, but that of the next charge with a weakly bound carrier added.", "O₂ is taken as no richer than at 1000 K and 1 bar, and all else is at 0 K. With the Fermi level less than 2.85 eV above the valence-band top its energy is below zero, so it would form until it had pushed the Fermi level back.", "The size correction reaches 1.6 eV, so the energy at a charge of +3 is less sure. Each charge's spin was chosen at a k-point that splits degenerate levels, and in PBEsol unless another came close there, so a higher one may be the true one. Only its likeliest places were calculated, so a lower one may have been missed. Only the nearest neighbours are listed, so longer bonds may be left out. Where Y has a partly filled d shell, its levels are less sure, since r²SCAN misplaces such a shell. HSE06 often makes so wide a gap too narrow, by a few tenths of an eV or, in the widest, by over 2 eV, so levels may lie further from one edge or both than is given, and one just inside the true gap may be missed. The edges' error also passes into the formation energies of charged states, and of those with a shallow or localised carrier.", "The remaining notes are on the crystal's structure and ground state.", "The crystal lies 29 meV per atom above another structure of this formula, one built by analogy with a form of Ho₃ScO₆, in space group R-3."]}, "run_times": {"this_property": ["Our DFT code, r²SCAN single point (40 atoms, 3×3×3 k-mesh): 14 s on 4 vCPUs (Intel Xeon).", "Our DFT code, HSE06 single point with band energies (40 atoms, 2×2×2 k-mesh, bands at 1 k-point): 62 s on 16 vCPUs (AMD EPYC).", "Our DFT code, r²SCAN single point with band energies (40 atoms, 32 k-points, bands at 4 k-points): 19 s on 4 vCPUs (Intel Xeon).", "Our DFT code, r²SCAN DFPT Γ-point phonons, permittivity and Born charges with their ground state (40 atoms, 3×3×3 k-mesh, further k-points of its own for the field's response): 97 s on 16 vCPUs (AMD EPYC).", "pydefect, finite-size charge corrections, 13 runs: 2 to 3 s each on 4 vCPUs, summing to 27 s.", "Its runs, timed or not, include those on the perfect crystal, and any on an element, but not those behind its hull of competing phases."]}}